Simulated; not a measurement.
{"material": "amorphous Si₅₄Y₄₀B₆ oxynitride with 35% N", "nominal_atomic_percent": {"B": 2.39, "N": 21.04, "O": 39.07, "Si": 21.54, "Y": 15.96}, "how_its_cells_were_made": "The learned potential PET-MAD-S 1.6 cooled 6 melts of about 101 atoms (starting temperature 4000 to 4500 K) at 110 to 120 K/ps, with its pressure corrected to DFT's, to 45% of their starting temperature, and then to 300 K in a few ps. VASP, in r²SCAN+rVV10 without spin, then relaxed each glass's atoms and volume at 0 K. Springs kept the hot anions from pairing. So fast a quench leaves more disorder than a real glass has, and the composition may really crystallise or unmix.", "caution": "Some of these results are doubtful; see the notes after them.", "cells": 6, "density": {"method": "The volume that VASP's r²SCAN+rVV10 gave after the learned potential's quench.", "known_error": "It was 4% from the measured density (root mean square) in 45 oxide glasses and dense films.", "g_per_cm3": 3.8}, "thermal_conductivity": {"method": "Calculated by the harmonic theory of Allen and Feldman, in r²SCAN+rVV10 without spin, by our plane-wave PAW DFT code. That relaxed each cell's atoms again at its volume, to 0.003 eV/Å, and found its force constants by perturbation theory, at 500 eV and Γ. They were interpolated to 4×4×4 wavevectors, with the long-ranged forces of the Born charges. A mode's diffusivity sums its couplings to the others by the heat flux, and we gave that sum's delta function a Gaussian's standard deviation of 1.4 meV, which is four spacings of the lower half of the modes. The modes have Bose–Einstein statistics, and the structure is frozen at every temperature. Anharmonicity, the long free paths of sound waves, any electrons' heat and a film's interfaces are left out.", "known_error": "It usually reads low, and it failed its check on films. For about 55 bulk oxide glasses at room temperature, it gave a median 0.8 of the measured value, and 0.65 to 1.1 for eight in ten. About a quarter of those were measured as diffusivities, which we multiplied by our own heat capacities. For 19 oxide and nitride films the median was 0.8 too, but that range was 0.5 to 1.6, and it predicted the changes between one laboratory's films no better than assuming none. In–Zn and In–Ga–Zn oxides read 0.45 to 0.75, and no oxide of Hf or Zr could be checked. Other temperatures are nearly unchecked, and the cold values can be much lower still, as Si₃N₄'s was at 100 K.", "numerical_tests": "In tests on three to fourteen oxide cells each, other k-points, a higher cutoff or HSE06 moved the value at 300 K by under 2%. Twice the atoms moved Al₂O₃'s by 2%, and SiO₂'s by −1 ± 8%. VASP's force constants, with our own sum, agreed within 3% in two cells.", "cautions": ["Some of these results are doubtful; see the notes after them."], "at_300_k_w_per_m_k": 0.781, "its_standard_error_over_the_cells": 0.01, "by_cell_at_300_k_w_per_m_k": {"1": 0.77, "2": 0.755, "3": 0.801, "4": 0.771, "5": 0.818, "6": 0.77}, "thermal_diffusivity_at_300_k_mm2_per_s": 0.376, "by_temperature_w_per_m_k": {"100 K": 0.393, "150 K": 0.543, "200 K": 0.648, "250 K": 0.724, "300 K": 0.781, "400 K": 0.856, "500 K": 0.901, "600 K": 0.93}, "notes_on_the_results": {"cautions": ["In cells 3 and 6, some interpolated modes away from Γ are imaginary, and are left out.", "In cell 6, halving or doubling the Gaussian changes the value at 100 K by 10%."]}}, "minimum_thermal_conductivity": {"method": "Cahill and Pohl's formula, for comparison, with the speeds of sound from Voigt's averages of VASP's r²SCAN+rVV10 elastic constants. For those a learned potential proposed how the ions follow a strain.", "known_error": "For about 75 oxides and nitrides, the value at 300 K was a median 1.0 times the measured one, and 0.7 to 1.6 for eight in ten. Such cells' Young's moduli average about a fifth under the measured ones, so the speeds are probably a tenth low.", "longitudinal_and_transverse_speeds_km_per_s": [6.42, 3.47], "at_300_k_w_per_m_k": 1.1, "at_high_temperature_w_per_m_k": 1.3}, "thermodynamics": {"method": "Our harmonic sums over the same r²SCAN+rVV10 modes of our DFT code, at constant volume.", "known_error": "They weren't checked against measurements. They leave out anharmonicity, expansion, the glass transition and the configurational entropy.", "heat_capacity_j_per_g_k": {"100 K": 0.202, "150 K": 0.315, "200 K": 0.408, "250 K": 0.484, "300 K": 0.546, "400 K": 0.634, "500 K": 0.691, "600 K": 0.729}, "vibrational_entropy_at_300_k_j_per_k_and_mole_of_atoms": 15.6, "zero_point_energy_mev_per_atom": 91.1}, "vibrations": {"method": "Our sums over the same harmonic r²SCAN+rVV10 modes and Allen–Feldman diffusivities of our DFT code, with the cells pooled. A participation ratio is 1 where all atoms share a mode's energy equally.", "known_error": "They weren't checked against measurements. In four cells of various glasses, VASP's wavenumbers agreed within about 5 cm⁻¹ (root mean square). So small a cell describes the lowest band poorly, and overstates a localised mode's participation ratio.", "columns": ["per cent of the modes", "their mean diffusivity in mm²/s", "per cent of the conductivity at 300 K", "their mean participation ratio at Γ", "per cent of the infrared intensity at Γ, by the Born charges of every cell"], "by_wavenumber_per_cm": {"0 to 100": [5.7, 0.763, 17.7, 0.2, 0.8], "100 to 200": [14.8, 0.514, 30.0, 0.29, 3.7], "200 to 300": [14.0, 0.372, 19.0, 0.42, 6.5], "300 to 400": [12.6, 0.296, 12.2, 0.4, 6.9], "400 to 500": [11.8, 0.296, 9.9, 0.38, 10.1], "500 to 600": [9.1, 0.265, 5.8, 0.34, 8.1], "600 to 700": [5.3, 0.138, 1.4, 0.21, 4.0], "700 to 800": [5.4, 0.115, 1.0, 0.18, 8.8], "800 to 900": [6.8, 0.147, 1.2, 0.16, 17.3], "900 to 1000": [6.8, 0.195, 1.2, 0.15, 15.9], "1000 to 1100": [4.5, 0.188, 0.6, 0.11, 9.6], "1100 to 1200": [1.8, 0.103, 0.1, 0.05, 3.8], "1200 to 1300": [0.6, 0.053, 0.0, 0.04, 1.6], "1300 to 1400": [0.3, 0.048, 0.0, 0.02, 1.2], "1400 to 1500": [0.2, 0.057, 0.0, 0.03, 1.2], "1500 to 1600": [0.1, 0.001, 0.0, 0.03, 0.0], "1700 to 1800": [0.1, 0.02, 0.0, 0.02, 0.3], "1800 to 1900": [0.1, 0.019, 0.0, 0.02, 0.3]}}, "dielectric_response": {"method": "Perturbation theory in r²SCAN+rVV10 by our DFT code, on a shifted 2×2×2 mesh, with the ions' part from the harmonic modes at Γ. One soft mode can dominate that part in a cell, so these are medians over every cell.", "known_error": "These weren't themselves checked against measurements. In 356 oxide cells both constants were a median 2% above those of a method in VASP, whose static constant erred by about 25% against measured oxides. That one was 1.6 to 1.8 times too high for five of nine films with much La or Zr, and only 0.4 to 0.6 of the four highest measured constants, those of Nb₂O₅, SrTa₂O₆, LaLuO₃ and a bismuth borate.", "electronic_dielectric_constant": 3.56, "static_dielectric_constant": 12.0, "mean_born_charges_e": {"B": 1.91, "N": -2.39, "O": -2.08, "Si": 3.18, "Y": 3.69}}, "notes_on_the_results": {"caution": ["In these cells, as last relaxed in r²SCAN+rVV10 by our DFT code, boron has only two neighbours within 2 Å at 2 of 15 sites. The learned potential's fast quench often leaves such atoms, which a real glass needn't have. In r²SCAN+rVV10, cells with them typically have a harmonic mode at 1,800 to 2,100 cm⁻¹, which cells without them lack."]}, "run_times": ["r²SCAN+rVV10 relaxation, perturbation theory with a field and Allen–Feldman sums in our DFT code, 6 runs (98 to 103 atoms): 377 to 501 s each on 16 vCPUs (AMD EPYC)."]}